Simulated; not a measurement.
{"material": "amorphous Hf₀.₈Zr₀.₂O₁.₄₅N₀.₃₆ on Si", "family": "amorphous insulators on silicon, germanium and other cubic channels", "design": {"channel": "Si", "host": "Hf", "guest": "Zr", "share": 0.2, "nitrogen": 0.2}, "what": "one cell of amorphous Hf₀.₈Zr₀.₂O₁.₄₅N₀.₃₆", "formula": "Hf28Zr7N12O52", "method": "Quenched from the melt with the learned potential PET-MAD, which also gave the vibrations, and relaxed with its cell in r²SCAN (our DFT code). The gap with vibrations is from one snapshot, so its difference from the gap at rest is noisy. A gap is at Γ. It passes over one filled level for every 20 anions, and up to as many empty ones that are spread over fewer than ten atoms. The optical permittivity is from r²SCAN in VASP.", "check_against_measurements": {"summary": "This method failed its check, against internal photoemission from one group on 12 channels and photoemission from seven groups on silicon. Between channels, a change in the insulator's conduction edge over the channel's valence edge was 0.68 eV off (root mean square), where 0.5 was allowed and predicting no change gives 0.70. A change of insulator was 0.69 eV off for electrons, against 0.64, and 0.87 for holes, against 0.92. Without silica, both were about twice as far off as predicting no change. Against internal photoemission, the conduction edges of insulators other than silica lay 0.5 eV too low on silicon, on average, and 0.5 eV too high on germanium. Barriers for holes were 0.7 eV too high on average, and Al₂O₃'s and HfO₂'s on silicon 0.9 to 2.3 eV too high. Nine of the alloy channels weren't compared, SiGe among them. The channel's gap, which the barrier for electrons subtracts, is unchecked, as are the density, the permittivity and the bonds.", "properties": {}}, "caveats": ["By our own rule, a cell is partly crystallised if its cations' strongest Bragg peak is over half a perfect crystal's. Glassy ones have 0.15 to 0.4 of it, and some lie between.", "The hybrid's gaps of these glasses can miss those of real films by about 2 eV either way. Silica's is 9.9 eV against a measured 8.9 (Afanas'ev and Stesmans, 2000)."], "quench_ps": 13.8, "partly_crystallised": true, "density_g_cm3": 8.567, "optical_permittivity_zz": 4.785, "gap_ev": {"r2scan": 3.361, "hse06": 4.271, "dielectric_dependent_pbe0": 4.682, "dielectric_dependent_pbe0_with_vibrations": 4.792}, "cations": {"Hf": {"anions_around": 6.321, "median_bond_angstrom": 2.126}, "Zr": {"anions_around": 6.571, "median_bond_angstrom": 2.13}}, "largest_force_left_ev_angstrom": 0.048, "structure_from_learned_potential": {"lattice_angstrom": [[10.926, 0.0, 0.0], [0.0, 10.926, 0.0], [0.0, 0.0, 10.926]], "sites_fractional": [["O", 0.5336, 0.2199, 0.0328], ["Zr", 0.2919, 0.9876, 0.7806], ["N", 0.2548, 0.2959, 0.4325], ["O", 0.0029, 0.4519, 0.4608], ["Hf", 0.3736, 0.2805, 0.606], ["Zr", 0.929, 0.6114, 0.4821], ["N", 0.4288, 0.8733, 0.919], ["Hf", 0.0357, 0.5218, 0.8007], ["O", 0.3989, 0.6526, 0.2794], ["O", 0.9777, 0.3608, 0.7105], ["Hf", 0.8857, 0.0172, 0.5244], ["O", 0.6239, 0.2285, 0.6749], ["O", 0.3739, 0.0074, 0.1471], ["O", 0.2146, 0.9291, 0.5294], ["N", 0.2957, 0.7496, 0.731], ["Hf", 0.207, 0.6707, 0.2696], ["Hf", 0.4927, 0.0295, 0.0015], ["Hf", 0.6404, 0.5059, 0.5695], ["N", 0.7082, 0.0553, 0.4671], ["Hf", 0.2081, 0.105, 0.48], ["O", 0.4296, 0.6254, 0.9016], ["O", 0.0357, 0.1316, 0.543], ["Zr", 0.1917, 0.0087, 0.1466], ["Hf", 0.9477, 0.2807, 0.0019], ["N", 0.2425, 0.1573, 0.6757], ["O", 0.9227, 0.9951, 0.3424], ["O", 0.5767, 0.4807, 0.2166], ["O", 0.5065, 0.3872, 0.5157], ["O", 0.4917, 0.6153, 0.6385], ["Zr", 0.7345, 0.0228, 0.2502], ["O", 0.2068, 0.9203, 0.9638], ["O", 0.4381, 0.9417, 0.6811], ["Hf", 0.2605, 0.7341, 0.9254], ["N", 0.4114, 0.3539, 0.7974], ["N", 0.5932, 0.4476, 0.9814], ["N", 0.2581, 0.6463, 0.4695], ["O", 0.2529, 0.4354, 0.6384], ["O", 0.0406, 0.7407, 0.4003], ["O", 0.9087, 0.8527, 0.5943], ["Zr", 0.944, 0.5112, 0.1623], ["Hf", 0.7969, 0.7703, 0.7212], ["Hf", 0.4429, 0.8447, 0.217], ["Hf", 0.29, 0.2887, 0.9426], ["O", 0.8484, 0.5688, 0.3143], ["O", 0.3337, 0.3914, 0.0964], ["N", 0.7883, 0.2693, 0.8873], ["Zr", 0.2126, 0.3032, 0.2326], ["O", 0.2418, 0.8521, 0.2469], ["Hf", 0.7389, 0.5483, 0.9144], ["Hf", 0.0242, 0.9023, 0.9186], ["O", 0.0977, 0.9789, 0.7616], ["O", 0.2863, 0.6577, 0.0907], ["O", 0.798, 0.091, 0.086], ["O", 0.6157, 0.0725, 0.8683], ["O", 0.2093, 0.5385, 0.8658], ["O", 0.0179, 0.9249, 0.1083], ["O", 0.6412, 0.8465, 0.6556], ["Hf", 0.7909, 0.0765, 0.8996], ["Hf", 0.953, 0.8307, 0.2558], ["O", 0.7516, 0.3629, 0.5174], ["O", 0.7816, 0.6308, 0.5869], ["O", 0.6907, 0.4498, 0.7467], ["Hf", 0.4991, 0.7817, 0.776], ["O", 0.6608, 0.6993, 0.8436], ["O", 0.1171, 0.2976, 0.8825], ["O", 0.0465, 0.3437, 0.1567], ["O", 0.7902, 0.6014, 0.0882], ["Hf", 0.5445, 0.9708, 0.5335], ["Zr", 0.5832, 0.2887, 0.8574], ["O", 0.8787, 0.6212, 0.8043], ["O", 0.0547, 0.62, 0.6341], ["O", 0.0386, 0.6712, 0.1725], ["O", 0.167, 0.1148, 0.2973], ["O", 0.5528, 0.713, 0.1277], ["Hf", 0.4549, 0.553, 0.0852], ["N", 0.4839, 0.8565, 0.399], ["Hf", 0.6909, 0.6539, 0.2423], ["O", 0.0746, 0.7318, 0.8893], ["Hf", 0.1735, 0.7628, 0.5877], ["O", 0.3564, 0.1191, 0.8997], ["O", 0.6125, 0.6133, 0.416], ["O", 0.8462, 0.8979, 0.8563], ["O", 0.1822, 0.4864, 0.284], ["O", 0.6417, 0.2087, 0.2812], ["Hf", 0.1799, 0.4619, 0.4741], ["Hf", 0.6435, 0.3326, 0.1371], ["Hf", 0.6135, 0.2289, 0.4642], ["Hf", 0.0628, 0.1696, 0.7372], ["O", 0.2134, 0.1844, 0.0813], ["Hf", 0.3575, 0.5307, 0.7548], ["O", 0.8662, 0.1187, 0.6984], ["O", 0.949, 0.4674, 0.9638], ["N", 0.772, 0.8234, 0.2557], ["O", 0.5886, 0.9613, 0.1558], ["O", 0.9855, 0.1101, 0.9194], ["Hf", 0.4453, 0.6839, 0.4542], ["O", 0.823, 0.3532, 0.1324], ["Hf", 0.8018, 0.2983, 0.6914], ["N", 0.4521, 0.1343, 0.5028]]}, "structure_after_r2scan": {"lattice_angstrom": [[11.553, -0.005, -0.009], [-0.005, 10.486, -0.051], [-0.009, -0.051, 10.618]], "sites_fractional": [["O", 0.5935, 0.2026, 0.0042], ["Zr", 0.2842, 0.9934, 0.7595], ["N", 0.2455, 0.284, 0.4306], ["O", 0.0038, 0.4819, 0.404], ["Hf", 0.3648, 0.2834, 0.592], ["Zr", 0.9318, 0.6396, 0.4975], ["N", 0.4102, 0.8697, 0.9735], ["Hf", 0.0421, 0.5164, 0.8281], ["O", 0.4037, 0.6496, 0.265], ["O", 0.9688, 0.3608, 0.6955], ["Hf", 0.867, 0.0143, 0.5238], ["O", 0.6622, 0.1812, 0.7535], ["O", 0.3711, 0.0481, 0.1633], ["O", 0.2377, 0.945, 0.5504], ["N", 0.2769, 0.748, 0.7349], ["Hf", 0.2155, 0.6664, 0.2509], ["Hf", 0.4807, 0.0486, 0.013], ["Hf", 0.6334, 0.5121, 0.5626], ["N", 0.6992, 0.0512, 0.4635], ["Hf", 0.1761, 0.107, 0.4737], ["O", 0.4331, 0.6342, 0.899], ["O", 0.0182, 0.1279, 0.5362], ["Zr", 0.1984, 0.0068, 0.1266], ["Hf", 0.9474, 0.2694, 0.0226], ["N", 0.224, 0.1725, 0.6826], ["O", 0.9047, 0.9943, 0.3396], ["O", 0.5767, 0.4679, 0.2167], ["O", 0.5051, 0.3876, 0.5049], ["O", 0.4937, 0.6193, 0.6281], ["Zr", 0.7348, 0.0219, 0.2391], ["O", 0.1978, 0.9314, 0.9394], ["O", 0.4451, 0.9318, 0.7099], ["Hf", 0.2624, 0.7392, 0.9312], ["N", 0.4063, 0.3635, 0.7791], ["N", 0.595, 0.4559, 0.9804], ["N", 0.256, 0.6555, 0.4545], ["O", 0.2676, 0.4538, 0.6156], ["O", 0.0409, 0.7777, 0.4199], ["O", 0.885, 0.8381, 0.5859], ["Zr", 0.9472, 0.4987, 0.2044], ["Hf", 0.7873, 0.7614, 0.7328], ["Hf", 0.4442, 0.8545, 0.2089], ["Hf", 0.2705, 0.3065, 0.9097], ["O", 0.8562, 0.6375, 0.3232], ["O", 0.3444, 0.3723, 0.0744], ["N", 0.8041, 0.3129, 0.9083], ["Zr", 0.2221, 0.2928, 0.2176], ["O", 0.2592, 0.8485, 0.2187], ["Hf", 0.7607, 0.5243, 0.9214], ["Hf", 0.0185, 0.8996, 0.9084], ["O", 0.0855, 0.9696, 0.7437], ["O", 0.2836, 0.6258, 0.0797], ["O", 0.8025, 0.1045, 0.0781], ["O", 0.6201, 0.9653, 0.9088], ["O", 0.2193, 0.512, 0.862], ["O", 0.0286, 0.9165, 0.1058], ["O", 0.6461, 0.8491, 0.6715], ["Hf", 0.7629, 0.0798, 0.8896], ["Hf", 0.9459, 0.8246, 0.2505], ["O", 0.7323, 0.3453, 0.5249], ["O", 0.7811, 0.6162, 0.5882], ["O", 0.675, 0.4456, 0.7432], ["Hf", 0.5298, 0.8086, 0.8397], ["O", 0.6741, 0.6902, 0.8631], ["O", 0.0915, 0.3112, 0.8794], ["O", 0.0604, 0.3422, 0.1704], ["O", 0.7799, 0.5548, 0.1111], ["Hf", 0.5465, 0.9628, 0.55], ["Zr", 0.5643, 0.3177, 0.8493], ["O", 0.8822, 0.6073, 0.8049], ["O", 0.0663, 0.6075, 0.6249], ["O", 0.0477, 0.6622, 0.1861], ["O", 0.154, 0.1039, 0.285], ["O", 0.5561, 0.7153, 0.1246], ["Hf", 0.4598, 0.5447, 0.087], ["N", 0.4759, 0.8579, 0.4049], ["Hf", 0.6896, 0.6634, 0.2353], ["O", 0.0771, 0.7167, 0.8963], ["Hf", 0.172, 0.7687, 0.5791], ["O", 0.3689, 0.1329, 0.8877], ["O", 0.6136, 0.6248, 0.4089], ["O", 0.8482, 0.8997, 0.8539], ["O", 0.2184, 0.476, 0.2818], ["O", 0.6353, 0.2114, 0.2642], ["Hf", 0.1706, 0.4673, 0.4653], ["Hf", 0.6737, 0.3373, 0.1255], ["Hf", 0.6074, 0.2277, 0.4457], ["Hf", 0.0456, 0.1708, 0.7372], ["O", 0.1977, 0.1843, 0.0515], ["Hf", 0.3573, 0.5583, 0.7398], ["O", 0.8632, 0.1197, 0.6994], ["O", 0.9615, 0.4767, 0.9955], ["N", 0.7757, 0.8334, 0.2055], ["O", 0.5764, 0.9748, 0.1706], ["O", 0.9716, 0.1061, 0.9131], ["Hf", 0.4399, 0.6786, 0.4448], ["O", 0.8446, 0.335, 0.1772], ["Hf", 0.8015, 0.3061, 0.7019], ["N", 0.4705, 0.137, 0.5308]]}, "run_times": ["r²SCAN and HSE06 on the channel's crystal in our DFT code (8 atoms): 26 s on 16 vCPUs (Intel Xeon).", "melt, quench and vibrations of the glass with PET-MAD, 6 runs (99 atoms): 2,174 to 2,354 s each on 4 vCPUs (AMD EPYC).", "r²SCAN relaxation of the glass in our DFT code, 6 runs (99 atoms): 204 to 895 s each on 16 vCPUs (AMD EPYC, Intel Xeon).", "levels of the glass in our DFT code, once with HSE06 and twice with dielectric-dependent PBE0, 6 runs (99 atoms): 381 to 1,133 s each on 16 vCPUs (AMD EPYC, Intel Xeon).", "melt and quench of the insulator on the channel with PET-MAD, 10 runs (215 atoms): 589 to 1,355 s each on 16 vCPUs (AMD EPYC, Intel Xeon).", "r²SCAN relaxation of the stack in our DFT code, 10 runs (215 atoms): 275 to 471 s each on 16 vCPUs (Intel Xeon)."]}